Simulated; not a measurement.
{"formula": "Sr4TaVO8", "space_group": "Cmmm", "property": "lattice thermal conductivity", "of": {"temperature_K": 300}, "method": {"name": "harmonic phonons by finite displacements in r²SCAN+U", "program": "Our DFT code for the forces and phonopy 4.13 for the interpolation, with our own scripts for the force constants and sums", "known_error": "In our tests of r²SCAN, 11 of 136 crystals with a measured structure had an imaginary mode, and in 7 crystals whose lowest mode was at 20i to 73i cm⁻¹, VASP's lay within 9 cm⁻¹ of it."}, "notes": ["Its magnetic state has less symmetry than its space group, as has any distortion that comes with it, which can split modes, and where it makes two kinds of one named point, the softer is listed.", "Wavevectors q are in the reciprocal axes of the conventional cell.", "The values leave out spin–orbit coupling.", "The remaining notes are on the crystal's structure and ground state.", "In our tests on oxides, the gap in r²SCAN with a U missed measured ones by 0.5 eV on average, and was about as often too wide as too narrow.", "r²SCAN+U can choose the wrong magnetic order, or give one to a crystal that really has none."], "caution": "Some of these results are doubtful; see the notes after them.", "structure": {"cell": {"a": 5.613, "b": 12.602, "c": 5.574}, "sites": [["Sr", "4i", 0, 0.3561, 0], ["Sr", "4j", 0, 0.1475, 0.5], ["Ta", "2a", 0, 0, 0], ["V", "2c", 0.5, 0, 0.5], ["O", "4i", 0, 0.1603, 0], ["O", "4j", 0, 0.34, 0.5], ["O", "8o", 0.2475, 0, 0.2474]], "relaxed_in": "r²SCAN+U (U = 1 eV on V)", "starting_structure": "a guess, made by putting other elements into another crystal's structure, and relaxing or resizing it with learned potentials"}, "values": {"conductivity_W_per_m_K": null}, "ground_state": {"method": "r²SCAN+U", "program": "our DFT code", "energy_above_hull_meV_per_atom": 0, "magnetic_order": "antiferromagnetic"}, "notes_on_the_results": {"notes": ["Those differ slightly, which adds to the error of any difference between the runs, and can by itself fail a check.", "No conductivity was calculated, since the Boltzmann equation needs every phonon to be real.", "There are imaginary modes at 8 of the 8 wavevectors that were calculated. The lowest calculated mode is 1648i cm⁻¹ at q = (1/2, 1/2, 0). It has 95% of its kinetic energy on O. O moves furthest. So the crystal, as calculated, would distort at 0 K. But the noise in the force constants is put at 25.98 eV/Å², far above the usual. With a Hubbard U that can mean that the slightest shifts rearrange the electrons, so that the forces aren't proportional to them. The size of that frequency then means little.", "With a Hubbard U, so large an imaginary mode, beside unusually noisy force constants, probably means that the electrons' calculated state is itself unstable, or nearly so, to an order of charges or orbitals that its cell or symmetry leaves out. It then doesn't show that the real crystal distorts. So none of its frequencies counts as a value."]}, "run_times": {"this_property": ["Our DFT code, r²SCAN+U single point, 119 runs (spin-polarised): from 31 s (28 atoms, 64 k-points) to 21 min (56 atoms, 32 k-points) on 16 vCPUs (AMD EPYC), summing to 12 h.", "Our DFT code, r²SCAN+U single point, 2 runs (56 atoms, 32 k-points, spin-polarised): 35 to 44 min each on 16 vCPUs (AMD EPYC).", "Our DFT code, PBEsol+U single point, 2 runs (28 atoms, 24 k-points, spin-polarised): 20 to 25 s each on 4 vCPUs (AMD EPYC).", "Our DFT code, PBEsol+U single point (28 atoms, 120 k-points, spin-polarised): 26 s on 16 vCPUs (AMD EPYC).", "Our DFT code, PBEsol+U search for the lowest filling of the orbitals (28 atoms, 12 k-points, spin-polarised, light settings): 1.8 min on 4 vCPUs (AMD EPYC).", "Our DFT code, PBEsol+U relaxation (28 atoms, 24 k-points, spin-polarised, 6 steps): 19 s on 16 vCPUs (AMD EPYC).", "Our DFT code, PBEsol+U single point with band energies, 3 runs (28 atoms, 120 k-points, spin-polarised): from 23 s (bands at 10 k-points) to 43 s (bands at 81 k-points) on 16 vCPUs (AMD EPYC), summing to 91 s.", "Our DFT code, PBEsol+U DFPT permittivity and Born charges with their ground state (28 atoms, 60 k-points, further k-points of its own for the field's response, spin-polarised): 5.6 min on 16 vCPUs (AMD EPYC).", "phonopy, phonon spectrum and thermal properties from given force constants (14 atoms): 4 s on 4 vCPUs (AMD EPYC).", "phonopy, phonon density of states from given force constants (14 atoms): 2 s on 4 vCPUs (AMD EPYC).", "Together these used 219 vCPU-hours."]}}